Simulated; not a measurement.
{"material": "amorphous Si₅₈Al₃₀Zr₁₂ oxynitride with 35% N", "nominal_atomic_percent": {"Al": 11.65, "N": 21.4, "O": 39.75, "Si": 22.53, "Zr": 4.66}, "how_its_cells_were_made": "The learned potential PET-MAD-S 1.6 cooled 6 melts of about 102 atoms (starting temperature 3600 to 4300 K) at 80 to 94 K/ps, with its pressure corrected to DFT's, to 45% of their starting temperature, and then to 300 K in a few ps. VASP, in r²SCAN+rVV10 without spin, then relaxed each glass's atoms and volume at 0 K. Springs kept the hot anions from pairing. So fast a quench leaves more disorder than a real glass has, and the composition may really crystallise or unmix.", "cell": "Number 2 of 6. One cell's values scatter about the glass's.", "atoms_in_the_cell": {"Al": 12, "N": 22, "O": 41, "Si": 23, "Zr": 5}, "structure": {"method": "A learned potential's quench, last relaxed in r²SCAN+rVV10 by our DFT code.", "cubic_cell_side_angstrom": 10.592, "positions_angstrom": {"Al": [[7.36, 3.55, 0.08], [9.03, 2.02, 8.5], [9.81, 4.98, 7.08], [5.33, 9.0, 3.24], [0.52, 4.94, 1.94], [7.62, 0.17, 6.9], [0.59, 7.01, 5.37], [0.08, 7.18, 9.89], [7.26, 6.22, 9.04], [10.35, 9.94, 9.51], [5.76, 1.53, 1.96], [4.8, 4.37, 1.02]], "N": [[6.55, 5.28, 4.03], [2.47, 2.05, 2.85], [6.88, 1.56, 0.4], [4.9, 3.06, 2.39], [3.22, 8.91, 10.23], [7.17, 1.53, 8.2], [3.17, 9.1, 7.36], [7.89, 3.95, 1.81], [8.4, 0.62, 5.3], [8.54, 1.25, 2.4], [10.39, 7.59, 3.69], [2.22, 7.69, 4.9], [0.3, 8.74, 0.43], [10.52, 3.32, 2.73], [2.58, 2.11, 10.56], [5.51, 8.78, 1.44], [2.78, 1.55, 7.4], [6.16, 0.3, 3.45], [4.06, 9.71, 4.55], [0.21, 0.5, 3.74], [0.83, 5.39, 6.22], [5.82, 9.98, 9.8]], "O": [[1.77, 10.53, 1.37], [4.13, 4.2, 7.05], [5.82, 0.5, 6.27], [9.74, 3.13, 7.25], [5.79, 5.72, 1.49], [7.14, 7.64, 9.97], [8.39, 6.51, 7.71], [10.2, 5.97, 0.67], [6.75, 3.59, 6.21], [4.73, 1.75, 8.98], [10.32, 5.43, 8.84], [1.25, 10.45, 8.79], [6.1, 5.38, 8.14], [0.99, 2.53, 5.11], [1.54, 10.23, 6.0], [8.14, 6.62, 2.43], [8.47, 9.34, 3.42], [4.9, 6.42, 5.96], [2.42, 3.7, 8.78], [3.93, 6.7, 8.37], [8.08, 5.17, 10.12], [9.52, 0.44, 7.68], [5.69, 3.76, 10.27], [7.64, 9.03, 7.17], [9.84, 7.94, 6.17], [3.15, 4.1, 4.53], [4.26, 0.5, 1.23], [8.07, 9.65, 0.86], [6.3, 7.9, 4.26], [8.73, 5.38, 5.52], [3.12, 4.76, 0.63], [9.06, 3.14, 9.91], [9.68, 8.41, 8.83], [8.29, 3.12, 4.27], [4.45, 1.97, 4.88], [1.56, 7.34, 8.99], [4.2, 6.83, 3.4], [1.72, 5.79, 2.84], [0.64, 3.98, 0.27], [2.33, 8.25, 2.19], [9.44, 0.72, 10.21]], "Si": [[6.77, 8.86, 0.26], [1.92, 8.98, 0.76], [2.17, 3.79, 10.41], [2.99, 7.99, 8.69], [8.86, 8.03, 7.46], [4.75, 5.7, 7.41], [7.1, 5.38, 2.33], [8.86, 2.96, 2.75], [8.32, 0.68, 0.8], [6.17, 1.03, 9.49], [2.74, 1.23, 1.39], [3.77, 2.93, 3.62], [3.1, 2.14, 8.93], [7.57, 4.33, 5.05], [4.58, 9.65, 0.33], [9.71, 4.7, 10.15], [2.85, 9.06, 5.6], [2.56, 7.07, 3.33], [5.42, 6.5, 4.44], [0.87, 2.08, 3.49], [2.21, 10.54, 7.52], [7.93, 0.28, 3.74], [5.08, 0.44, 4.82]], "Zr": [[10.33, 0.99, 5.81], [2.09, 3.89, 6.26], [8.48, 7.34, 4.23], [10.44, 9.31, 2.69], [5.42, 2.46, 6.99]]}}, "density": {"method": "The volume that VASP's r²SCAN+rVV10 gave after the learned potential's quench.", "known_error": "It was 4% from the measured density (root mean square) in 45 oxide glasses and dense films.", "g_per_cm3": 3.34}, "thermal_conductivity": {"method": "Calculated by the harmonic theory of Allen and Feldman, in r²SCAN+rVV10 without spin, by our plane-wave PAW DFT code. That relaxed the cell's atoms again at its volume, to 0.003 eV/Å, and found its force constants by perturbation theory, at 500 eV and Γ. They were interpolated to 4×4×4 wavevectors, with the long-ranged forces of the Born charges. A mode's diffusivity sums its couplings to the others by the heat flux, and we gave that sum's delta function a Gaussian's standard deviation of 1.5 meV, which is four spacings of the lower half of the modes. The modes have Bose–Einstein statistics, and the structure is frozen at every temperature. Anharmonicity, the long free paths of sound waves, any electrons' heat and a film's interfaces are left out.", "known_error": "It usually reads low, and it failed its check on films. For about 55 bulk oxide glasses at room temperature, it gave a median 0.8 of the measured value, and 0.65 to 1.1 for eight in ten. About a quarter of those were measured as diffusivities, which we multiplied by our own heat capacities. For 19 oxide and nitride films the median was 0.8 too, but that range was 0.5 to 1.6, and it predicted the changes between one laboratory's films no better than assuming none. In–Zn and In–Ga–Zn oxides read 0.45 to 0.75, and no oxide of Hf or Zr could be checked. Other temperatures are nearly unchecked, and the cold values can be much lower still, as Si₃N₄'s was at 100 K.", "cautions": ["Some of these results are doubtful; see the notes after them."], "at_300_k_w_per_m_k": 1.15, "along_x_y_and_z_at_300_k_w_per_m_k": [1.18, 1.09, 1.18], "by_temperature_w_per_m_k": {"100 K": 0.493, "150 K": 0.737, "200 K": 0.918, "250 K": 1.05, "300 K": 1.15, "400 K": 1.28, "500 K": 1.36, "600 K": 1.41}, "notes_on_the_results": {"cautions": ["In this cell, some interpolated modes away from Γ are imaginary, and are left out."]}}, "dielectric_response": {"method": "Perturbation theory in r²SCAN+rVV10 by our DFT code, on a shifted 2×2×2 mesh, with the ions' part from the harmonic modes at Γ. One soft mode can dominate that part in a cell.", "known_error": "These weren't themselves checked against measurements. In 356 oxide cells both constants were a median 2% above those of a method in VASP, whose static constant erred by about 25% against measured oxides. That one was 1.6 to 1.8 times too high for five of nine films with much La or Zr, and only 0.4 to 0.6 of the four highest measured constants, those of Nb₂O₅, SrTa₂O₆, LaLuO₃ and a bismuth borate.", "electronic_dielectric_constant": 3.48, "static_dielectric_constant": 11.6, "mean_born_charges_e": {"Al": 2.9, "N": -2.33, "O": -1.98, "Si": 3.26, "Zr": 4.5}}, "run_times": ["r²SCAN+rVV10 relaxation, perturbation theory with a field and Allen–Feldman sums in our DFT code (103 atoms): 370 s on 16 vCPUs (AMD EPYC)."]}